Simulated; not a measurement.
{"property": "migration barrier, by several methods", "host": "BAs", "host_structure": "zinc-blende", "defect": "interstitial Ca", "charge": 2, "unpaired_electrons": 0, "definition": "The highest point of the lowest path that was found on which the guest can travel without end in at least one direction, counted from the defect's lowest form (a form is a relaxed local minimum), at a fixed charge and spin. As for diffusion in equilibrium, the path needn't pass through that form, though a guest that starts there has to get out of it first. The guest may take a host atom's site while that atom stays beside it (within 3.3 Å for the lowest form, unless the path has a lower one, and about 4.7 Å on the way, or 0.3 Å more in the larger cell). It leaves out the energy to form the defect, and any trapping at others. That path is r²SCAN's, for travel in all three dimensions. Only this charge was tried. It needn't be the stable one at a given Fermi level.", "in_every_method": "The structures are r²SCAN's, in fixed supercells on the host's r²SCAN lattice, and the other methods' values are at those. A method shares the doubts of those that it builds on. There is no zero-point, thermal or spin–orbit term, and the two functionals have no added dispersion term. The values are for supercells with no spin polarisation, and a state with opposite moments on two parts of the defect can be lower. A charged cell has a uniform background, and no correction, which would nearly cancel in a barrier.", "check_against_measurements": "Only the two functionals were set against measurements of anything like this defect. The search can miss a lower form or path, which no later method would mend, and a measured barrier can include trapping or be along a harder direction.", "methods": [{"method": "r²SCAN", "program": "dft", "how": "Plane-wave PAW DFT, on the host's r²SCAN lattice, with the supercell fixed and all atoms free. Forms were relaxed from many starts and joined by climbing-image elastic bands, in r²SCAN at 420 eV, in 64 sites with 2×2×2 k-points. The search then went on from its low forms and hops in 216 sites with one mean-value k-point. In all it took 64 relaxations and 47 bands in r²SCAN. r²SCAN's barrier is from single points on the deciding structures, at 520 eV with 2×2×2 k-points. Those runs were made earlier, and aren't among the times below.", "known_error": "It missed 10 loosely measured barriers of interstitials, most in nitrides, by 0.43 eV on average (at worst 1.15 too low).", "barrier_eV": 2.3}, {"method": "HSE06", "program": "dft", "how": "r²SCAN's value, plus the change from r²SCAN to HSE06 in self-consistent single points, in 64 sites at 520 eV with 2×2×2 k-points.", "known_error": "With its own structures it did about as well as r²SCAN on those.", "barrier_eV": 2.4}, {"method": "RPA+ on r²SCAN's orbitals", "program": "dft", "how": "r²SCAN's value, plus the change from r²SCAN to exact exchange with random-phase correlation and a local short-range correction, evaluated once on r²SCAN's orbitals. That is for the whole cell of 64 sites at 500 eV, without the cores' correlation, at the one k-point (½, ½, 0).", "known_error": "It wasn't checked on this sort of defect, and was no nearer than r²SCAN to other guests' measured barriers. Another k-point moved its change by up to 0.24 eV in a test with a small gap, and by 0.03 or less in four others.", "barrier_eV": 2.38, "each_run_with_its_scf": ["11.4 minutes on 32 vCPUs, with 18 GiB", "12.1 minutes on 32 vCPUs, with 18 GiB"]}, {"method": "RPA+ on HSE06's orbitals", "program": "dft", "how": "HSE06's value, plus the change from HSE06 to exact exchange with random-phase correlation and a local short-range correction, evaluated once on HSE06's orbitals. That is for the whole cell of 64 sites at 500 eV, without the cores' correlation, at the one k-point (½, ½, 0).", "known_error": "It wasn't checked on this sort of defect, and was no nearer than r²SCAN to other guests' measured barriers. Other k-points moved its change by up to 0.05 eV in five hops in Si and Ge.", "barrier_eV": 2.38, "each_run_with_its_scf": ["14.6 minutes on 32 vCPUs, with 21 GiB", "16.0 minutes on 32 vCPUs, with 21 GiB"]}, {"method": "CCSD(T) embedded in RPA+", "program": "dft", "how": "The value in RPA+ on HSE06's orbitals, plus the change when coupled cluster with singles, doubles and perturbative triples replaces it for 62 electrons on and around 1 Ca, 4 B and 3 As, in the same cell and at the same k-point. It keeps about 8 to 11 virtual natural orbitals for each occupied one, with an MP2 correction for more. The rest of the crystal stays in RPA+.", "known_error": "It wasn't checked on this sort of defect, and was no nearer than r²SCAN to other guests' measured barriers. A larger region or more virtual orbitals moved it by up to 0.03 eV in five simple closed-shell hops.", "doubts": ["Some of these results are doubtful; see the notes after them."], "barrier_eV": 2.4, "each_run_with_its_scf_and_rpa": ["39.5 minutes on 32 vCPUs, with 42 GiB", "42.1 minutes on 32 vCPUs, with 43 GiB"], "notes_on_the_results": {"doubts": ["The region's orbitals weren't clearly set apart from the rest in both structures, so the two regions may not be alike."]}}], "warnings_in_those_runs": {"correlation_precision": "With these settings, the correlated method runs partly below double precision."}, "structures": {"about": "r²SCAN's places in the smaller cell, in Å, of the atoms near the change, at the minimum and then at the saddle, where like atoms are paired by nearness. The saddle needn't lie beside the minimum, so the arrows needn't show a single hop, and an atom's periodic image may be nearer to the guest than the place that is shown. A star marks CCSD(T)'s region.", "unit_cell_ang": [[4.784, 0.0, 0.0], [0.0, 4.784, 0.0], [0.0, 0.0, 4.784]], "supercell_ang": [[0.0, 0.0, 9.568], [9.568, 0.0, 0.0], [0.0, 9.568, 0.0]], "atoms": ["Ca* 0.00 0.00 0.00 → 0.65 0.65 -0.65", "B* 1.30 -1.30 -1.30 → 1.28 -1.44 -1.28", "B* -1.30 1.30 -1.30 → -1.44 1.28 -1.28", "B* -1.30 -1.30 1.30 → -1.16 -1.16 1.16", "B* 1.30 1.30 1.30 → 1.28 1.28 1.44", "As* 0.00 0.00 -2.57 → -0.15 -0.14 -2.73", "As* 2.57 0.00 0.00 → 2.73 -0.14 0.14", "As* 0.00 2.57 0.00 → -0.15 2.73 0.14", "As 0.00 -2.57 0.00 → 0.01 -2.43 -0.01", "As -2.57 0.00 0.00 → -2.43 0.01 -0.01", "As 0.00 0.00 2.57 → 0.01 0.01 2.43", "As 2.39 2.39 -2.39 → 2.35 2.35 -2.35", "B 3.63 1.22 -1.22 → 3.64 1.17 -1.17", "B 1.22 1.22 -3.63 → 1.17 1.17 -3.64", "B 1.22 3.63 -1.22 → 1.17 3.64 -1.17"]}, "run_times": ["r²SCAN single point, in the DFT code, 2 runs (65 atoms): 14 to 15 s each on 16 vCPUs (AMD EPYC).", "HSE06 single point, in the DFT code, 2 runs (65 atoms): 79 to 91 s each on 16 vCPUs (AMD EPYC).", "RPA+ single point on r²SCAN's orbitals, in the DFT code, 2 runs (65 atoms): 687 to 726 s each on 32 vCPUs (AMD EPYC).", "RPA+ single point on HSE06's orbitals, in the DFT code, 2 runs (65 atoms): 880 to 959 s each on 32 vCPUs (AMD EPYC).", "CCSD(T) within RPA+ single point on HSE06's orbitals, in the DFT code, 2 runs (65 atoms): 2,374 to 2,528 s each on 32 vCPUs (AMD EPYC)."]}